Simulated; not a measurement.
{"formula": "Sr2Ca2In2N", "space_group": "I4_1/amd", "property": "relaxed structure and formation energy", "method": {"name": "r²SCAN", "program": "dft", "known_error": "On alloys and other crystals with few anions or none in our tests, it missed measured formation enthalpies by 0.05 eV per atom and volumes by 1.5% on average. Its competing phases and elements may have used any of our builds. Put on one zero, their energies agreed within 0.13 meV per atom in nine of ten, but about one magnetic run in fifty ended in another state."}, "notes": ["A learned potential took the relaxation's first steps, and DFT finished it. No distortion of lower symmetry was looked for, except any that an order of spins or orbitals brings, so the crystal may be unstable against one.", "The hull is built from a list of measured and predicted phases of these elements, in the same method. Most of those were relaxed by a learned potential and then loosely by DFT, which in a few left the potential's cell as it was.", "The states at the Fermi level are averaged over about 0.1 eV.", "The formation energy is relative to fcc Sr (ferromagnetic in r²SCAN, unlike the real metal; the moments lower that metal by about 8 meV per Sr atom), fcc Ca, tetragonal In and N₂ molecules.", "Our list of phases has no other structure of this formula, so none was compared."], "structure": {"origin_choice": 2, "cell": {"a": 5.199, "c": 28.493}, "sites": [["Sr", "8e", 0, 0.25, 0.1266], ["Ca", "8e", 0, 0.25, 0.7928], ["In", "8e", 0, 0.25, 0.2829], ["N", "4a", 0, 0.75, 0.125]], "relaxed_in": "r²SCAN", "before_relaxation": {"source": "a calculated one, made by putting other elements into a structure from the Materials Project or the Crystallography Open Database and relaxing it with the learned potential PET-OMat", "space_group": "I4_1/amd", "origin_choice": 2, "cell": {"a": 5.271, "c": 28.232}, "sites": [["Sr", "8e", 0, 0.25, 0.127], ["Ca", "8e", 0, 0.25, 0.7921], ["In", "8e", 0, 0.25, 0.2833], ["N", "4a", 0, 0.75, 0.125]]}}, "values": {"formation_energy_eV_per_atom": -0.712, "energy_above_hull_meV_per_atom": 10, "cohesive_energy_eV_per_atom": 3.19, "band_gap_eV": 0.0, "states_at_fermi_level_per_eV_per_atom": 0.31, "unenhanced_sommerfeld_coefficient_mJ_per_K2_per_mol_of_atoms": 0.74, "density_g_per_cm3": 4.3, "volume_Å3_per_atom": 27.51, "magnetic_order": "none", "dimensions_of_bonding": 3, "is_polar": false, "nearest_neighbours_Å": {"Ca–N": 2.34, "Sr–N": 2.6, "In–In": 3.21}, "neighbours": {"Sr": "2 N at 2.60 Å (178° apart), 4 Ca (2 at 3.47 and 2 at 3.53 Å), 4 In (2 at 3.66 and 2 at 3.73 Å) and 4 Sr at 3.68 Å", "Ca": "1 N at 2.34 Å, 6 In (2 at 3.38 and 4 at 3.69 Å), 4 Sr (2 at 3.47 and 2 at 3.53 Å) and 2 Ca at 3.56 Å", "In": "2 In at 3.21 Å, 6 Ca (2 at 3.38 and 4 at 3.69 Å) and 4 Sr (2 at 3.66 and 2 at 3.73 Å) [cuboctahedron]", "N": "2 Ca at 2.34 Å (180° apart) and 4 Sr at 2.60 Å [NCa₂Sr₄ octahedron]"}, "lowest_mixture_of_other_formulas": [{"formula": "Ca4In2N", "space_group": "I4_1/amd", "share_of_atoms": 0.5, "formation_energy_eV_per_atom": -0.797, "structure_is_from": "the Materials Project"}, {"formula": "Sr4In2N", "space_group": "I4_1/amd", "share_of_atoms": 0.5, "formation_energy_eV_per_atom": -0.646, "structure_is_from": "the Materials Project"}], "energy_above_that_mixture_meV_per_atom": 10}, "notes_on_the_results": {"notes": ["No moments survive from a start with parallel spins."]}, "run_times": {"relaxation_and_ground_state": ["The learned potential PET-MAD, first guess at the structure, which DFT may not use (14 atoms): 11 s on 4 vCPUs (AMD EPYC).", "r²SCAN single point, 4 runs (14 atoms): from 12 s (25 k-points, spin-polarised) to 24 s (100 k-points, spin-polarised, light settings) on 4 vCPUs (AMD EPYC), summing to 74 s.", "r²SCAN relaxation (14 atoms, 100 k-points, 5 steps): 13 s on 16 vCPUs (AMD EPYC).", "r²SCAN single point with band energies (14 atoms, 128 k-points, bands at 91 k-points): 17 s on 16 vCPUs (AMD EPYC).", "Together these used 14 vCPU-minutes."]}}